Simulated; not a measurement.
{"subject": "A step of wet etching: the Si–Ge bond of SiH₂(OH)–GeH₃, attacked in water by H₂SO₅, as an oxidant, with 3 further water molecules", "context": "The cluster is a free molecule that stands for one site of SiGe, with no lattice to hold it. The etchant is met in sulfuric acid with H₂O₂. Clusters and etchants are crossed systematically, so this needn't be a workable etch, and one step's rate isn't a film's etch rate.", "cluster_smiles": "O[SiH2:1][GeH3:2]", "etchant_smiles": "[OH:3][O:4]S(O)(=O)=O", "numbered_atoms": "1 is the centre, 2 leaves it, and 3 or an atom like it attacks, and parts from 4. Protons on N, O, S and halogens are free to move, so the names are of the starting forms.", "total_charge": 0, "method": {"search": "A learned potential (OrbMol-v2), with a correction for the solvent that we fitted to DFT, searched at random for the complexes, intermediates and saddles, with protons passing directly or by way of the other molecules. It kept only paths on which the named etchant breaks the named bond, though a water may bind the centre too, and which leave the cluster's other bonds whole. So an attack by another of the molecules, on another bond or on a capping group may be faster. Most of that search ran on a quicker network that we taught to copy the potential, which then refined the lowest. All structures are closed shells, so no path by way of radicals, or of the solid's own electrons and holes, was searched.", "structures_and_vibrations": "B3LYP-D4 in PySCF, in a C-PCM continuum of water with SMD's radii (but at least 2 Å for metals), then converged the lowest candidates, followed each saddle downhill to both its ends by relaxations in short steps, and gave the vibrations, by differences of its forces. Its basis is def2-SVP on H to F, and def2-TZVP on heavier atoms without the main groups' f functions, with diffuse functions on N, chalcogens and halogens. Every structure, vibration and energy here is from DFT or beyond. ", "energies": "Final energies are single points by PySCF, in the def2-TZVPD basis with density fitting, in SMD's continuum of water at 25 °C, with SMD18's radii for Br and I and at least 2 Å for each metal. Elements past Kr have def2's scalar-relativistic core potentials, and there is no other relativity, no spin–orbit coupling and no counterpoise correction. The second continuum is C-PCM, with 1.2 times the van der Waals radii (1.32 Å for H, and at least 2.4 Å for metals) and no surface tensions. The values in a vacuum are on the same structures. There most ions with two or more negative charges don't bind their last electrons, which only the basis holds in. CCSD(T) is a composite estimate of its basis limit in a vacuum, with ωB97M-V's solvation energy added: Hartree–Fock in quadruple zeta, MP2's correlation extrapolated from triple and quadruple zeta (both by PySCF), and Psi4's DLPNO-CCSD(T) less its local MP2 in triple zeta, with its normal cut-offs, but for a tight one on pairs and looser ones on triples. The bases are jun-cc-pV(n+d)Z for H, B to F and Al to Cl, cc-pwCVnZ for the d block, and aug-cc-pwCVnZ less its highest diffuse shell for the heavier p block, with core potentials from Cu on. The d block's outer cores and the heavier p block's d shells are correlated, and other cores are frozen. On 14 small reactions of ours, the local approximation was 0.014 eV (0.6% of their mean size) from canonical CCSD(T) on average, and at most 0.04 eV (3%), and bound every complex a little too weakly.", "charges_and_bond_orders": "Charges, Wiberg's bond orders (both in intrinsic atomic orbitals) and frontier levels are ωB97M-V's in SMD. Atoms are numbered by their lines in that point's own structure, and angles are in degrees.", "free_energies": "A free energy adds to each method's energy the zero-point and thermal terms of a rigid rotor and harmonic oscillator, with Grimme's free-rotor entropy for soft modes, at 1 mol/L. Each state is the lowest arrangement that was found for it, with no symmetry number or entropy of conformers, so values are for one bond. Changes of conformer and of hydrogen bonds, the moves of protons away from an intermediate's centre or within the reactants' and products' complexes, and a metal's uptake of water are all taken to be fast.", "barriers_and_rates": "The barrier is the largest rise in free energy along the path, from the separate reactants, their complex, or any intermediate that is reached before that rise's top. B3LYP-D4, with estimated thermal terms, judges which minima off the path are so reached. But where such a minimum seemed deep enough to raise the barrier, and its way in lay within about 30 kJ/mol of that top, ωB97M-V at 25 °C settles it for all methods. Every method's barrier is along the path that is lowest by ωB97M-V, which needn't be its own lowest. Rates are Eyring's, with no tunnelling or recrossing. The continuum is that of pure water at 25 °C at every temperature, which is a rough stand-in for a hot or concentrated bath, and its own entropy is counted in the energy. Bringing molecules together costs a gas's entropy here, so a barrier from the separate reactants probably grows too fast with temperature, by roughly 15 kJ/mol in 100 K, and these rates give no reliable activation energy."}, "known_errors": "These calculations missed their check against measurements, in every method. On 31 measured rates of molecules in water, ωB97M-V's barriers are 13 kJ/mol (17%) off on average, which is over a hundredfold in rate. It orders 49 of 53 clearly different pairs of molecules' rates rightly, but its differences are about as far off as the measured ones are large. Against 19 etch rates of Si, Ge and their compounds, each taken as one site's barrier, it's 27 kJ/mol (30%) off, and orders only 16 of 21 clear pairs rightly, so it doesn't predict selectivities. Its 22 activation energies are 30 kJ/mol (51%) too low on average. No molecule tested an oxidation, fluoride's attack on Si, or any bond of Si or Ge but Si–O, and nothing tested HfO₂, ZrO₂, a low-k film or any III–V compound but AlN. For bonds of Ge, ωB97M-V rightly makes SiGe slower than Si in TMAH, but with a barrier 40 kJ/mol (46%) too high. That of Ge in H₂O₂ is 57 (83%) too high, which wrongly makes it slower than Si there, though it really etches far faster. In our oxidations by peroxides, ωB97M-V is on average 14 kJ/mol (about 12% of the barrier) above CCSD(T) at 100 highest saddles whose O–O is over 1.7 Å, by up to 49, but on average level with it at 292 shorter ones. So a barrier with a long O–O is probably too high, and its choice between two mechanisms with unlike O–O lengths is unreliable. The products' complex is the lowest oxidised form that was found, which may lie further steps beyond the last saddle. In our own tests, three new searches in place of the one, with an earlier and less thorough way of following them up, moved 102 barriers by 4 kJ/mol (6%) on average, 13 of them by over 10, and by at most 26. Converging and vibrating the structures again in a triple-zeta basis on every atom moved 21 smaller cases' barriers by 1.2 kJ/mol (1.4%) on average, and by at most 4. The forces leave out the grid's response. Adding it, on a finer grid, moved 34 structures' free energies by 0.3 kJ/mol on average (0.4% of a typical barrier), and by at most 3.", "separate_reactants": {"about": "The zero of every level is the cluster alone at 1 mol/L, and the etchant together with its waters at 1 mol/L, each in the continuum. That leaves out the coming together of HSO₅⁻ and H₃O⁺ from a dilute bath, whose free energy is +20 kJ/mol by ωB97M-V at 1 mol/L, from three waters round each.", "cluster": {"centre": "Si2", "centre's_charge": 0.92, "centre's_neighbours": [{"atoms": "Si2–Ge3", "group": "GeH₃, which leaves", "length_ang": 2.392, "bond_order": 0.96, "charge": 0.18}, {"atoms": "Si2–O1", "group": "OH", "length_ang": 1.669, "bond_order": 0.75, "charge": -0.91, "hydrogen_bonds_accepted": 0, "angle_from_the_leaving_atom": 112}, {"atoms": "Si2–H5", "group": "H", "length_ang": 1.482, "bond_order": 0.93, "charge": -0.16, "angle_from_the_leaving_atom": 111}, {"atoms": "Si2–H6", "group": "H", "length_ang": 1.488, "bond_order": 0.9, "charge": -0.18, "angle_from_the_leaving_atom": 110}], "highest_filled_eV": -9.682, "lowest_empty_eV": 0.951}, "etchant_with_its_waters": {"molecules": "HSO₅⁻ + H₃O⁺ + 2 H₂O", "highest_filled_eV": -10.793}}, "mechanism": "oxidation in several steps", "lowest_path_found": [{"point": "the reactants' complex", "molecules": "HSO₅⁻ + GeSiH₆O + H₃O⁺ + 2 H₂O", "free_energy_at_25_C_kJ_per_mol": {"ωB97M-V": 18.2, "PBE0-D3(BJ)": 13.2, "r²SCAN-D4": 15.0, "LC-ωPBE-D3(BJ)": 15.6, "ωB97M-V in C-PCM": 16.5}, "energy_without_thermal_terms_by_ωB97M-V_kJ_per_mol": -33.4, "centre": "Si2", "centre's_charge": 0.89, "centre's_neighbours": [{"atoms": "Si2–Ge3", "group": "GeH₃, which leaves", "length_ang": 2.393, "bond_order": 0.96, "charge": 0.17}, {"atoms": "Si2–O1", "group": "OH", "length_ang": 1.671, "bond_order": 0.73, "charge": -0.89, "hydrogen_bonds_accepted": 1, "angle_from_the_leaving_atom": 112}, {"atoms": "Si2–H14", "group": "H", "length_ang": 1.483, "bond_order": 0.93, "charge": -0.15, "angle_from_the_leaving_atom": 111}, {"atoms": "Si2–H15", "group": "H", "length_ang": 1.487, "bond_order": 0.91, "charge": -0.17, "angle_from_the_leaving_atom": 110}]}, {"point": "held point 1", "what": "No lower saddle was found for this part, in which Si2–O4 forms, H20 moves from O11 to O1 and H25 moves from O4 to O10. In its place this is the structure relaxed with Si2–O4 held apart, from which DFT falls to the bonded side when it's let go.", "force_left_on_that_bond_eV_per_ang": 0.07, "free_energy_at_25_C_kJ_per_mol": {"ωB97M-V": 59.2, "PBE0-D3(BJ)": 62.2, "r²SCAN-D4": 62.1, "LC-ωPBE-D3(BJ)": 57.6, "ωB97M-V in C-PCM": 68.0}, "energy_without_thermal_terms_by_ωB97M-V_kJ_per_mol": 22.3, "centre": "Si2", "centre's_charge": 0.87, "centre's_neighbours": [{"atoms": "Si2–Ge3", "group": "GeH₃, which leaves", "length_ang": 2.39, "bond_order": 0.98, "charge": 0.21}, {"atoms": "Si2–O1", "group": "OH", "length_ang": 1.708, "bond_order": 0.66, "charge": -0.81, "hydrogen_bonds_accepted": 1, "angle_from_the_leaving_atom": 109}, {"atoms": "Si2–O4", "group": "OH(O)", "length_ang": 3.368, "bond_order": 0, "charge": -0.43, "hydrogen_bonds_accepted": 0, "angle_from_the_leaving_atom": 78}, {"atoms": "Si2–H14", "group": "H", "length_ang": 1.476, "bond_order": 0.94, "charge": -0.14, "angle_from_the_leaving_atom": 115}, {"atoms": "Si2–H15", "group": "H", "length_ang": 1.483, "bond_order": 0.92, "charge": -0.16, "angle_from_the_leaving_atom": 112}]}, {"point": "intermediate 1", "what": "an adduct", "molecules": "GeSiH₇SO₆⁻ + H₃O⁺ + 2 H₂O", "free_energy_at_25_C_kJ_per_mol": {"ωB97M-V": 39.9, "PBE0-D3(BJ)": 40.0, "r²SCAN-D4": 37.8, "LC-ωPBE-D3(BJ)": 38.8, "ωB97M-V in C-PCM": 43.9}, "energy_without_thermal_terms_by_ωB97M-V_kJ_per_mol": -5.3, "centre": "Si2", "centre's_charge": 0.84, "centre's_neighbours": [{"atoms": "Si2–Ge3", "group": "GeH₃, which leaves", "length_ang": 2.392, "bond_order": 0.96, "charge": 0.18}, {"atoms": "Si2–O1", "group": "OH₂", "length_ang": 2.162, "bond_order": 0.27, "charge": -0.72, "hydrogen_bonds_accepted": 0, "angle_from_the_leaving_atom": 88}, {"atoms": "Si2–O4", "group": "O(O)", "length_ang": 1.801, "bond_order": 0.51, "charge": -0.51, "hydrogen_bonds_accepted": 1, "angle_from_the_leaving_atom": 100}, {"atoms": "Si2–H14", "group": "H", "length_ang": 1.474, "bond_order": 0.92, "charge": -0.16, "angle_from_the_leaving_atom": 117}, {"atoms": "Si2–H15", "group": "H", "length_ang": 1.479, "bond_order": 0.91, "charge": -0.15, "angle_from_the_leaving_atom": 119}], "imaginary_modes_counted_as_real_per_cm": ["63i", "16i"]}, {"point": "saddle 1", "what": "Between the two ends of its descents, Si2–O5 forms, Ge3–O4 forms, Si2–Ge3 breaks, O4–O5 breaks and H25 moves from O12 to O9.", "unstable_mode_per_cm": "486i", "that_mode_mostly_changes": ["O4–O5", "Ge3–O4"], "free_energy_at_25_C_kJ_per_mol": {"ωB97M-V": 91.2, "PBE0-D3(BJ)": 76.9, "r²SCAN-D4": 50.6, "LC-ωPBE-D3(BJ)": 109.2, "ωB97M-V in C-PCM": 101.2}, "energy_without_thermal_terms_by_ωB97M-V_kJ_per_mol": 31.2, "centre": "Si2", "centre's_charge": 0.96, "centre's_neighbours": [{"atoms": "Si2–Ge3", "group": "GeH₃, which leaves", "length_ang": 2.49, "bond_order": 0.72, "charge": 0.24}, {"atoms": "Si2–O1", "group": "OH₂", "length_ang": 1.997, "bond_order": 0.34, "charge": -0.7, "hydrogen_bonds_accepted": 0, "angle_from_the_leaving_atom": 88}, {"atoms": "Si2–O4", "group": "O(O)", "length_ang": 1.716, "bond_order": 0.64, "charge": -0.56, "hydrogen_bonds_accepted": 0, "angle_from_the_leaving_atom": 72}, {"atoms": "Si2–O5", "group": "O(O)(S)", "length_ang": 2.87, "bond_order": 0.06, "charge": -0.64, "hydrogen_bonds_accepted": 0, "angle_from_the_leaving_atom": 104}, {"atoms": "Si2–H14", "group": "H", "length_ang": 1.472, "bond_order": 0.9, "charge": -0.17, "angle_from_the_leaving_atom": 128}, {"atoms": "Si2–H15", "group": "H", "length_ang": 1.478, "bond_order": 0.91, "charge": -0.17, "angle_from_the_leaving_atom": 116}], "other_changing_bonds": [{"atoms": "Ge3–O4", "length_ang": 2.56, "bond_order": 0.18}, {"atoms": "O4–O5", "length_ang": 1.682, "bond_order": 0.69}, {"atoms": "O9–H25", "length_ang": 1.498, "bond_order": 0.2}, {"atoms": "O12–H25", "length_ang": 1.04, "bond_order": 0.62}]}, {"point": "the products' complex", "molecules": "HSO₄⁻ + GeSiH₆O₂ + H₃O⁺ + 2 H₂O", "free_energy_at_25_C_kJ_per_mol": {"ωB97M-V": -456.3, "PBE0-D3(BJ)": -444.0, "r²SCAN-D4": -444.1, "LC-ωPBE-D3(BJ)": -456.3, "ωB97M-V in C-PCM": -453.4}, "energy_without_thermal_terms_by_ωB97M-V_kJ_per_mol": -518.9, "centre": "Si2", "centre's_charge": 1.37, "centre's_neighbours": [{"atoms": "Si2–Ge3", "group": "GeH₃(O), which leaves", "length_ang": 3.185, "bond_order": 0, "charge": 0.83}, {"atoms": "Si2–O1", "group": "OH", "length_ang": 1.654, "bond_order": 0.74, "charge": -0.89, "hydrogen_bonds_accepted": 1}, {"atoms": "Si2–O4", "group": "O(Ge)", "length_ang": 1.649, "bond_order": 0.74, "charge": -0.95, "hydrogen_bonds_accepted": 1}, {"atoms": "Si2–H14", "group": "H", "length_ang": 1.476, "bond_order": 0.89, "charge": -0.19}, {"atoms": "Si2–H15", "group": "H", "length_ang": 1.477, "bond_order": 0.89, "charge": -0.19}]}], "barrier": {"at_25_C_kJ_per_mol": {"ωB97M-V": 91.2, "PBE0-D3(BJ)": 76.9, "r²SCAN-D4": 62.1, "LC-ωPBE-D3(BJ)": 109.2, "ωB97M-V in C-PCM": 101.2}, "range_over_the_methods_kJ_per_mol": 47.1, "that_range_as_percent_of_ωB97M-V's_barrier": 52, "by_ωB97M-V_it_runs": "from the separate reactants to saddle 1", "its_parts_by_ωB97M-V_kJ_per_mol": {"energy_in_a_vacuum": 33.9, "the_continuum": -2.7, "zero_point_energy": 6.9, "thermal_enthalpy": -0.9, "minus_T_times_entropy": 54.0}, "the_same_rise_by_the_structures'_B3LYP-D4_kJ_per_mol": 72.9}, "rates": [{"celsius": 25, "barrier_by_ωB97M-V_kJ_per_mol": 91.2, "log10_of_the_rate_per_second_with_1_mol_per_L_of_etchant_with_its_parts_together": {"ωB97M-V": -3.2, "PBE0-D3(BJ)": -0.7, "r²SCAN-D4": 1.9, "LC-ωPBE-D3(BJ)": -6.3, "ωB97M-V in C-PCM": -4.9}}, {"celsius": 80, "barrier_by_ωB97M-V_kJ_per_mol": 101.3, "log10_of_the_rate_per_second_with_1_mol_per_L_of_etchant_with_its_parts_together": {"ωB97M-V": -2.1, "PBE0-D3(BJ)": 0.0, "r²SCAN-D4": 2.5, "LC-ωPBE-D3(BJ)": -4.8, "ωB97M-V in C-PCM": -3.6}}, {"celsius": 130, "barrier_by_ωB97M-V_kJ_per_mol": 110.6, "log10_of_the_rate_per_second_with_1_mol_per_L_of_etchant_with_its_parts_together": {"ωB97M-V": -1.4, "PBE0-D3(BJ)": 0.4, "r²SCAN-D4": 3.0, "LC-ωPBE-D3(BJ)": -3.7, "ωB97M-V in C-PCM": -2.7}}], "net_reaction": {"about": "That bond's reaction with the neutral reagent, between separate molecules in the continuum with no explicit water, each at 1 mol/L but for water, which is pure. The path's own products may differ from these, as by taking up water. Against eight measured equilibria, ωB97M-V's net reactions are 28 kJ/mol (109%) too favourable for the four in which HF replaces a borate's OH, and 6 (47%) off on average for the rest.", "smiles": "O=S(=O)(O)OO + O[SiH2][GeH3] >> O=S(=O)(O)O + O[SiH2][O][GeH3]", "free_energy_at_25_C_kJ_per_mol": {"ωB97M-V": -483.7, "PBE0-D3(BJ)": -461.8, "r²SCAN-D4": -465.8, "LC-ωPBE-D3(BJ)": -479.9, "CCSD(T)": -488.1, "ωB97M-V in C-PCM": -479.9}, "energy_without_thermal_terms_by_ωB97M-V_kJ_per_mol": -488.9}, "other_saddles_or_held_points": {"about": "These are the structures' own B3LYP-D4 energies, with no thermal terms, above the reactants' complex. None is on the paths above.", "list": [{"between": ["the reactants' complex", "an adduct"], "is_a_saddle": true, "energy_kJ_per_mol": 45.5, "changing_bonds_ang": ["O–H 1.14", "Si–O 2.33", "O–H 1.30"]}, {"between": ["intermediate 1", "an adduct"], "is_a_saddle": true, "energy_kJ_per_mol": 76.4, "changing_bonds_ang": ["O–H 1.24", "O–H 1.17"]}, {"between": ["the products' complex", "an adduct"], "is_a_saddle": true, "energy_kJ_per_mol": 76.7, "changing_bonds_ang": ["Si–Ge 2.46", "Si–O 1.82", "Ge–O 2.79", "O–O 1.61", "O–H 1.66"]}, {"between": ["intermediate 1", "a side reaction's product"], "is_a_saddle": true, "energy_kJ_per_mol": 78.2, "changing_bonds_ang": ["O–Si 1.90", "Si–O 1.85"]}, {"between": ["the reactants' complex", "an adduct"], "is_a_saddle": true, "energy_kJ_per_mol": 92.9, "changing_bonds_ang": ["Si–O 2.00", "O–H 1.34", "O–H 1.11"]}]}, "starts_in_the_search": 8138, "series": ["Si–GeH₃, with H or OH on the centre, in which what changes is the number of OH groups on the centre", "MH₂(OH)–M′H₃, in which what changes is the elements M and M′", "SiH₂(OH)–GeH₃ with each etchant"], "structures_ang": {"the separate cluster": ["O 0.333 -1.542 1.382", "Si -0.451 -0.952 0.032", "Ge 0.114 1.328 -0.421", "H 1.301 -1.498 1.406", "H -1.893 -1.094 0.346", "H -0.136 -1.789 -1.157", "H 1.632 1.480 -0.653", "H -0.284 2.247 0.753", "H -0.616 1.819 -1.689"], "the reactants' complex": ["O -0.583 1.531 1.528", "Si -1.898 2.391 0.961", "Ge -2.862 1.401 -0.992", "O 1.523 -1.894 1.367", "O 0.470 -2.847 1.138", "S -0.934 -2.069 0.709", "O -1.187 -1.101 1.766", "O -0.679 -1.448 -0.586", "O -1.832 -3.197 0.670", "O 3.059 -1.998 -0.894", "O 1.377 -0.071 -1.474", "O 1.766 1.740 0.205", "H 1.812 2.625 -0.190", "H -1.369 3.742 0.655", "H -2.926 2.512 2.029", "H -3.522 0.045 -0.675", "H -1.801 1.186 -2.089", "H -3.952 2.341 -1.555", "H 2.090 -2.007 0.559", "H -0.722 0.561 1.658", "H 4.005 -1.814 -0.775", "H 3.012 -2.787 -1.460", "H 0.549 -0.533 -1.145", "H 2.108 -0.754 -1.355", "H 0.929 1.725 0.741", "H 1.566 0.719 -0.796"], "held point 1": ["O -2.998 1.528 0.919", "Si -1.385 0.985 1.064", "Ge -1.366 -1.010 2.380", "O 1.822 -0.012 0.815", "O 1.143 -1.118 0.190", "S 2.073 -2.497 0.259", "O 2.321 -2.752 1.664", "O 1.158 -3.411 -0.394", "O 3.285 -2.197 -0.497", "O 2.316 1.385 -1.366", "O -4.211 2.287 -1.072", "O 3.236 -0.712 -2.844", "H -3.553 1.622 1.712", "H -0.994 0.809 -0.349", "H -0.596 2.077 1.683", "H -1.608 -2.253 1.506", "H -0.035 -1.162 3.134", "H -2.508 -0.913 3.415", "H 2.582 -1.070 -3.463", "H -3.656 1.948 -0.199", "H 3.040 2.023 -1.270", "H 2.662 0.689 -1.983", "H -3.706 2.990 -1.525", "H -4.308 1.548 -1.704", "H 2.047 0.556 0.011", "H 3.241 -1.338 -2.086"], "intermediate 1": ["O -2.489 0.421 2.269", "Si -0.701 0.004 1.128", "Ge -1.487 1.526 -0.541", "O 0.916 -0.395 0.440", "O 0.742 -0.950 -0.891", "S 1.403 -2.469 -0.977", "O 0.745 -3.281 0.020", "O 1.093 -2.770 -2.358", "O 2.832 -2.284 -0.705", "O 4.192 -0.163 -1.353", "O 2.772 1.441 -0.181", "O -4.647 -0.157 0.800", "H -3.335 0.238 1.767", "H -1.269 -1.357 1.127", "H -0.036 0.531 2.339", "H -2.629 0.892 -1.366", "H -2.053 2.807 0.111", "H -0.371 1.942 -1.521", "H -5.431 0.383 0.988", "H -2.564 1.333 2.594", "H 3.700 -1.031 -1.188", "H 4.176 0.005 -2.312", "H 3.205 1.794 0.614", "H 3.590 0.615 -0.837", "H 2.043 0.843 0.142", "H -4.398 0.080 -0.109"], "saddle 1": ["O 2.548 -0.697 -1.431", "Si 0.732 -1.393 -0.978", "Ge -0.224 0.463 -2.337", "O -0.963 -1.369 -0.708", "O -1.534 -2.532 0.365", "S -1.938 -1.800 1.708", "O -2.579 -2.858 2.469", "O -0.725 -1.267 2.326", "O -2.875 -0.713 1.346", "O 0.367 1.213 1.716", "O 2.704 1.392 0.117", "O -2.002 1.626 0.891", "H 2.715 0.152 -0.898", "H 1.235 -1.344 0.405", "H 1.012 -2.645 -1.711", "H -0.175 1.755 -1.497", "H 0.752 0.610 -3.529", "H -1.645 0.280 -2.895", "H 2.645 2.230 -0.367", "H 2.766 -0.510 -2.361", "H 0.547 1.692 2.541", "H 0.152 0.288 1.989", "H 1.893 1.361 0.676", "H -1.007 1.586 1.186", "H -2.379 0.668 1.042", "H -2.022 1.813 -0.066"], "the products' complex": ["O 1.686 0.618 0.091", "Si 1.475 0.663 -1.550", "Ge 0.342 -2.132 -2.571", "O 0.272 -0.377 -1.985", "O -0.166 -0.299 3.013", "S -0.145 -1.579 2.304", "O 1.205 -1.614 1.460", "O -0.043 -2.738 3.165", "O -1.250 -1.690 1.337", "O -2.007 2.294 0.281", "O 0.253 2.108 1.760", "O -1.917 -0.075 -0.568", "H 1.232 1.301 0.661", "H 2.740 0.225 -2.171", "H 1.071 2.029 -1.943", "H 1.806 -2.556 -2.411", "H -0.623 -2.873 -1.644", "H -0.126 -2.077 -4.029", "H -1.972 0.917 -0.233", "H 1.363 -0.767 0.937", "H -1.684 -0.665 0.224", "H -1.185 2.373 0.831", "H -1.906 2.936 -0.439", "H 0.631 2.796 2.329", "H 0.073 1.329 2.338", "H -1.124 -0.146 -1.187"]}, "run_times": ["search by a learned potential (OrbMol-v2) plus a model of solvation (26 atoms): 666 s on 32 vCPUs (Intel Xeon).", "convergence of saddles, with the descents to their ends, by B3LYP-D4 in C-PCM water, in PySCF, 10 runs (26 atoms): 155 to 3,876 s each on 8 vCPUs (AMD EPYC).", "relaxation of the lowest candidates by B3LYP-D4 in C-PCM water, in PySCF, 6 runs (17 to 26 atoms): 109 to 894 s each on 8 vCPUs (AMD EPYC).", "vibrations by B3LYP-D4 in C-PCM water, in PySCF, 5 runs (26 atoms): 671 to 1,039 s each on 32 vCPUs (AMD EPYC, Intel Xeon).", "def2-TZVPD single points in PySCF, in four functionals in SMD water, and in ωB97M-V also in C-PCM and a vacuum, 7 runs (26 atoms): 641 to 858 s each on 8 vCPUs (AMD EPYC, Intel Xeon).", "search by a learned potential (OrbMol-v2) plus a model of solvation, 4 runs (7 to 10 atoms): 30 to 257 s each on 4 vCPUs (AMD EPYC).", "relaxation of the lowest candidates by B3LYP-D4 in C-PCM water, in PySCF, 4 runs (7 to 10 atoms): 38 to 144 s each on 4 vCPUs (AMD EPYC).", "vibrations by B3LYP-D4 in C-PCM water, in PySCF, 4 runs (7 to 10 atoms): 86 to 151 s each on 4 vCPUs (AMD EPYC).", "search by a learned potential (OrbMol-v2) plus a model of solvation (17 atoms): 750 s on 16 vCPUs (AMD EPYC).", "vibrations by B3LYP-D4 in C-PCM water, in PySCF (17 atoms): 281 s on 16 vCPUs (AMD EPYC).", "def2-TZVPD single points in PySCF, in four functionals in SMD water, and in ωB97M-V also in C-PCM and a vacuum, 5 runs (7 to 17 atoms): 82 to 347 s each on 4 vCPUs (AMD EPYC, Intel Xeon)."]}